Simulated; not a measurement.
{"material": "amorphous LaAlO₃", "defect": "Zr in place of La", "method": "These results are calculated by density functional theory, in the hybrid HSE06 unless a key names another functional. The film is modelled by 6 periodic cells, with no surface, which were chosen from 8 for a low energy and a wide gap. First the learned potential PET-MAD-S 1.6 quenched them from the melt at about 60 K/ps, with springs to keep hot anions from pairing. r²SCAN then aged each by keeping whichever of over 100 local disturbances lowered it, and r²SCAN+rVV10 relaxed it to zero stress. Plain r²SCAN then relaxed its atoms once more. Each site is a random La atom of a cell. The film only relaxes about the defect, and isn't melted or annealed with it, so an impurity that was there during growth may be bonded otherwise. Our plane-wave PAW DFT code relaxed each charge at fixed volume and spin, first in r²SCAN (500 eV) from distorted starts and from the neighbouring charges' structures, and then in HSE06 (450 eV) from the best of those, at the k-point (¼, ¼, ¼), with Γ too for the band edges. Spin–orbit coupling and zero-point motion are left out. Charged cells have Kumagai and Oba's correction, and vertical levels that of Gake et al., both in our own code, with the film's dielectric constants from perturbation theory in r²SCAN, at Γ in one to three of its cells.", "known_error": "In our tests, mostly on vacancies, H and main-group guests in oxides and nitrides, a site's thermodynamic level in HSE06 moved by 0.05 eV in VASP at the same structures (root mean square), by 0.2 in a cell four times as large, and by 0.2 with 60% more starts, which moved a mean of six sites by 0.1. Most hardly moved, and a few by 1 eV or more. Those starts moved HSE06's vertical levels by 0.4 eV, and formation energies in both HSE06 and r²SCAN by 0.2, apart from two sites in Si₃N₄. Where we compared them, HSE06's gaps of such cells lay from about 1.5 eV under measured ones (SiO₂ and AlN) to about 1 over (Nb₂O₅), so whether a level near an edge is in a real film's gap isn't settled.", "check_against_measurements": "In HSE06, eleven vertical levels in amorphous oxides were 0.9 eV from measured absorption, photoemission and detrapping energies (root mean square), which misses our bar of 0.6, though an absorption also has the attraction that these leave out. The error in a change was 1.2 eV, against 2.1 for predicting none. HSE06's thermodynamic levels in two silicate glasses failed against redox potentials in melts: under 80% of pairs were in order, and changes were worse than predicting none. A melt compensates each charge and these cells don't, and the errors follow the defect's charge, by about 1 eV for each unit.", "definitions": "A level is the Fermi level at which two relaxed charges are equal in energy, whatever barrier lies between them. A vertical level keeps the atoms of its first charge, and has no attraction between electron and hole. Each method's edges are its own highest filled and lowest empty levels of the same cell with nothing added. They can be tail states, and they and the film's own traps can lie on the miscoordinated atoms that a fast quench leaves. U is the level at which a charge gains an electron less that at which it loses one. It is given only at sites where every carrier is on or beside the defect, and the spin on the Zr changes in both steps with no bond between anions made or broken, so its mean needn't be the difference of the mean levels. A carrier counts as spread if under about half of it lies in a sphere of 15 atoms' volume. So small a cell can't hold a shallow, hydrogen-like state. A state with no unpaired electron is spin-restricted. Each method has its own state of each charge, which is the lowest that it found, except that one with a spread carrier has to be 0.7 eV lower to count, and one with a carrier trapped elsewhere 0.5 eV. Charges that weren't tried can be lower, as the film itself can trap further carriers. A bond is any contact within 0.45 Å of the covalent radii's sum that no third atom bridges at over 80°. Formation energies have the Fermi level at the method's own valence edge, and exchange atoms with ω-Zr and double hcp La. They leave out what the glass itself gained, where undoing the defect shows a gain. If the Zr held all the change, its formal valence would be the charge plus 3. An atom's spin or share is that in its Voronoi cell.", "charges_tried": ["+1", "0", "−1"], "site": "5 of 6", "place_angstrom": [11.6, 3.18, 2.11], "bonds_of_the_La_that_was_there_in_r2scan": "O at 2.17, O at 2.27, O at 2.45, O at 2.49, O at 3.05 Å", "the_host_cells_atoms_by_number_of_bonds_in_r2scan": {"Al": {"4": 17, "5": 4}, "La": {"5": 2, "6": 3, "7": 13, "8": 3}, "O": {"3": 23, "4": 38, "5": 2}}, "structure_before_relaxing_made_from_the_r2scan_host": {"lattice_angstrom": [[12.096, -0.073, 0.108], [-0.079, 11.02, -0.047], [0.104, -0.046, 11.244]], "positions_angstrom": {"Al1": [0.77, 8.32, 5.55], "Al2": [2.89, 8.77, 4.11], "Al3": [4.6, 5.72, 1.09], "Al4": [5.71, 1.34, 2.55], "Al5": [9.34, 0.6, 2.74], "Al6": [5.94, 9.63, 8.11], "Al7": [11.64, 0.06, 6.78], "Al8": [9.26, 5.46, 4.61], "Al9": [7.1, 4.08, 8.03], "Al10": [11.42, 5.72, 6.35], "Al11": [1.93, 6.3, 7.54], "Al12": [6.08, 7.78, 10.46], "Al13": [5.08, 6.49, 6.6], "Al14": [11.59, 6.5, 3.32], "Al15": [3.02, 8.82, 7.15], "Al16": [7.51, 5.33, 10.33], "Al17": [8.92, 10.6, 7.87], "Al18": [7.37, 9.77, 1.69], "Al19": [12.08, 1.27, 9.54], "Al20": [9.85, -0.16, 10.96], "Al21": [2.77, 9.16, 10.23], "La22": [2.31, 1.0, 4.18], "La23": [10.64, 4.57, 9.66], "La24": [2.7, 2.01, 0.45], "La25": [9.86, 9.1, 4.39], "La26": [9.48, 7.28, 0.85], "La27": [8.74, 2.22, 5.39], "La28": [1.43, 6.04, 11.43], "La29": [7.63, 3.83, 2.19], "La30": [2.76, 5.39, 3.71], "La31": [8.23, 7.25, 7.61], "La32": [3.66, 0.78, 8.26], "La33": [4.22, 4.38, 9.4], "La34": [6.47, 6.92, 3.92], "La35": [6.75, 1.45, 10.27], "La36": [4.19, 9.48, 1.5], "La37": [0.3, 10.07, 1.31], "La38": [5.9, 10.49, 5.09], "La39": [1.32, 3.11, 7.17], "La40": [5.02, 3.24, 5.57], "La41": [11.62, 8.39, 9.1], "O42": [11.49, 2.68, 8.63], "O43": [7.3, 10.29, 7.16], "O44": [4.6, 9.65, 7.0], "O45": [2.32, 9.49, 5.63], "O46": [11.35, 8.01, 2.48], "O47": [9.45, 2.34, 2.91], "O48": [8.75, 7.04, 5.16], "O49": [3.62, 3.14, 7.52], "O50": [7.16, 2.69, 7.01], "O51": [4.24, 8.27, 10.6], "O52": [6.11, 10.66, 2.53], "O53": [11.71, 9.58, 5.78], "O54": [2.76, 3.28, 4.66], "O55": [4.47, 2.16, 10.04], "O56": [4.62, 8.75, 3.91], "O57": [11.27, 0.91, 11.1], "O58": [-0.23, -0.1, 8.42], "O59": [3.54, 6.91, 1.84], "O60": [8.41, 5.06, 8.61], "O61": [12.29, 3.92, 11.41], "O62": [4.32, 0.97, 5.65], "O63": [11.53, 6.98, 5.07], "O64": [2.51, 9.65, 8.6], "O65": [7.77, 4.57, 4.43], "O66": [1.98, 5.44, 9.04], "O67": [6.65, 3.78, 9.73], "O68": [1.1, 1.65, 2.17], "O69": [12.77, 1.2, 6.09], "O70": [11.29, 6.51, 10.73], "O71": [5.56, -0.17, 9.3], "O72": [1.31, 8.35, 10.8], "O73": [10.83, -0.25, 2.89], "O74": [5.66, 6.04, -0.34], "O75": [2.19, 9.79, 2.88], "O76": [5.73, 5.24, 2.34], "O77": [1.04, 5.3, 6.37], "O78": [2.63, 10.62, 0.06], "O79": [8.4, 11.07, 4.15], "O80": [8.85, 0.26, 9.56], "O81": [6.43, 9.0, 0.47], "O82": [10.46, 9.27, 11.1], "O83": [8.1, 8.48, 2.64], "O84": [10.34, 4.51, 5.63], "O85": [10.87, 6.28, 7.9], "O86": [10.03, 5.63, 3.01], "O87": [1.72, 1.71, 9.43], "O88": [9.61, 9.0, 7.96], "O89": [6.29, 7.61, 6.07], "O90": [1.84, 7.41, 4.37], "O91": [8.64, 4.79, 0.24], "O92": [3.54, 7.05, 7.26], "O93": [5.81, 5.16, 7.52], "O94": [4.0, 1.18, 2.36], "O95": [3.38, 4.54, 0.5], "O96": [6.25, 8.08, 8.74], "O97": [9.91, 0.51, 6.69], "O98": [7.94, 7.06, 10.34], "O99": [1.18, 7.84, 7.22], "O100": [4.66, 5.67, 5.09], "O101": [8.62, 0.02, 1.17], "O102": [6.44, 2.14, 1.2], "O103": [12.73, 5.33, 2.68], "O104": [6.43, 2.05, 4.0], "Zr105": [11.6, 3.18, 2.11]}}, "gap_in_hse06_ev": 5.19, "gap_in_r2scan_ev": 4.09, "levels": [{"charges": "+1/0", "above_valence_edge_in_hse06_ev": 4.8, "below_conduction_edge_in_hse06_ev": 0.4, "above_valence_edge_in_r2scan_ev": 3.87}, {"charges": "0/−1", "above_valence_edge_in_hse06_ev": 4.86, "below_conduction_edge_in_hse06_ev": 0.33, "above_valence_edge_in_r2scan_ev": 4.12}], "vertical_levels": [{"from_charge": "0", "to_charge": "+1", "above_valence_edge_in_hse06_ev": 3.24, "below_conduction_edge_in_hse06_ev": 1.95}, {"from_charge": "−1", "to_charge": "0", "above_valence_edge_in_hse06_ev": 3.76, "below_conduction_edge_in_hse06_ev": 1.43}], "u_by_charge_in_hse06_ev": {"0": 0.06}, "states_in_hse06": [{"charge": "+1", "unpaired_electrons": 0, "lowest_of_the_charges_tried_at_fermi_levels": "below 4.80 eV", "formation_energy_in_r2scan_ev": -1.96, "correction_included_in_hse06_ev": 0.03, "bonds_of_the_added_Zr": "O at 1.90, O at 1.93, O at 2.06, O at 2.11 Å", "unpaired_electrons_tried_in_either_method": [0], "starts": {"HSE06": 1, "r²SCAN": 8}, "largest_force_ev_per_angstrom": 0.039, "relaxed_positions_of_atoms_that_moved_over_0.15_angstrom": {"Al5": [9.61, 0.62, 2.68], "La25": [9.7, 9.29, 4.67], "La28": [1.32, 6.11, 11.5], "La37": [0.33, 9.87, 1.25], "O46": [11.82, 7.59, 2.04], "O47": [9.89, 2.38, 2.72], "O57": [11.34, 0.74, 11.12], "O61": [12.05, 3.9, 11.66], "O68": [0.99, 2.07, 2.3], "O73": [10.89, -0.53, 2.93], "O76": [5.83, 5.32, 2.25], "O79": [8.55, 11.31, 4.07], "O103": [12.63, 5.0, 2.94], "Zr105": [11.7, 3.32, 2.19]}}, {"charge": "0", "unpaired_electrons": 1, "carriers": "on or beside the defect", "lowest_of_the_charges_tried_at_fermi_levels": "above 4.80 eV and below 4.86 eV", "formation_energy_in_r2scan_ev": 1.91, "bonds_of_the_added_Zr": "O at 1.96, O at 1.99, O at 2.10, O at 2.19 Å", "atoms_with_most_spin": [{"atom": "Zr105", "spin": 0.48}], "other_minima": [{"uncorrected_energy_over_this_in_hse06_ev": -0.33, "unpaired_electrons": 1, "carriers": "some trapped elsewhere in the film"}], "unpaired_electrons_tried_in_either_method": [1], "starts": {"HSE06": 2, "r²SCAN": 13}, "largest_force_ev_per_angstrom": 0.025, "relaxed_positions_of_atoms_that_moved_over_0.15_angstrom": {"Al3": [4.79, 5.75, 1.14], "Al5": [9.61, 0.52, 2.78], "La23": [10.47, 4.49, 9.65], "La24": [2.53, 2.03, 0.43], "La25": [9.67, 9.17, 4.72], "La28": [1.27, 6.04, 11.47], "La29": [7.98, 3.79, 2.13], "La34": [6.27, 7.01, 3.75], "La36": [4.24, 9.64, 1.52], "La37": [0.33, 9.87, 1.28], "O46": [11.81, 7.52, 2.03], "O47": [9.97, 2.24, 2.98], "O56": [4.65, 8.93, 3.95], "O57": [11.38, 0.67, 11.11], "O59": [4.09, 6.96, 2.2], "O61": [12.7, 3.65, 11.66], "O65": [7.9, 4.38, 4.42], "O68": [0.9, 1.7, 2.24], "O70": [11.25, 6.32, 10.69], "O73": [10.84, -0.69, 2.97], "O76": [6.17, 5.26, 2.13], "O86": [9.89, 5.76, 3.01], "O95": [3.41, 4.72, 0.68], "O101": [8.76, 0.02, 1.24], "O102": [6.58, 2.19, 1.25], "O103": [12.53, 4.94, 2.89], "Zr105": [11.75, 3.16, 2.1]}}, {"charge": "−1", "unpaired_electrons": 0, "carriers": "on or beside the defect", "lowest_of_the_charges_tried_at_fermi_levels": "above 4.86 eV", "formation_energy_in_r2scan_ev": 6.03, "correction_included_in_hse06_ev": 0.18, "bonds_of_the_added_Zr": "O at 1.95, O at 2.04, O at 2.23, O at 2.26 Å", "other_minima": [{"uncorrected_energy_over_this_in_hse06_ev": 0.21, "unpaired_electrons": 2, "carriers": "some trapped elsewhere in the film"}], "unpaired_electrons_tried_in_either_method": [0, 2], "starts": {"HSE06": 2, "r²SCAN": 17}, "largest_force_ev_per_angstrom": 0.026, "relaxed_positions_of_atoms_that_moved_over_0.15_angstrom": {"Al4": [5.75, 1.49, 2.55], "Al5": [9.55, 0.72, 2.71], "Al8": [9.18, 5.55, 4.7], "La22": [2.18, 1.23, 4.03], "La24": [2.57, 2.12, 0.35], "La28": [1.54, 5.98, 11.53], "La29": [7.85, 3.87, 2.23], "La30": [2.46, 5.26, 3.84], "La36": [4.21, 9.78, 1.51], "O47": [9.92, 2.44, 2.9], "O51": [4.24, 8.35, 10.78], "O54": [2.84, 3.26, 4.91], "O57": [11.31, 0.76, 11.0], "O59": [3.38, 6.53, 1.93], "O61": [12.83, 3.65, 11.74], "O68": [0.85, 1.48, 1.99], "O70": [11.32, 6.35, 10.84], "O76": [5.99, 5.34, 2.18], "O79": [8.51, 11.27, 4.08], "O81": [6.43, 9.18, 0.49], "O86": [9.82, 5.77, 3.06], "O90": [1.73, 7.46, 4.25], "O94": [4.02, 1.32, 2.29], "O95": [3.51, 4.45, 0.36], "O102": [6.58, 2.24, 1.21], "O103": [12.47, 5.3, 2.64], "Zr105": [11.94, 3.18, 2.2]}}]}